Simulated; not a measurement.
{"formula": "Ac2Ir5B4", "space_group": "Fmmm", "property": "Mössbauer parameters", "of": {"nucleus": "193Ir"}, "method": {"name": "r²SCAN", "program": "dft", "known_error": "These runs use's own PAW data, which differ from the ground state's."}, "notes": ["Spin–orbit coupling is left out, which can move the gradients at and beside Ir. In our tests it moved some heavy elements' by next to nothing, and Bi's in Bi₂Se₃ by over half."], "structure": {"cell": {"a": 5.606, "b": 10.321, "c": 11.433}, "sites": [["Ac", "8i", 0, 0, 0.3555], ["Ir", "4a", 0, 0, 0], ["Ir", "8e", 0.25, 0.25, 0], ["Ir", "8f", 0.25, 0.25, 0.25], ["B", "16m", 0, 0.1641, 0.1279]], "relaxed_in": "r²SCAN", "starting_structure": "a calculated one, made by putting other elements into a structure from the Materials Project or the Crystallography Open Database and relaxing it with the learned potential PET-OMat"}, "values": {"sites": {"Ir1": {"isomer_shift_mm_per_s": 0.08, "quadrupole_splitting_mm_per_s": -3.92, "Vzz_1e21_V_per_m2": -24.7, "asymmetry": 0.44, "Vzz_axis": "along c"}, "Ir2": {"isomer_shift_mm_per_s": -0.29, "quadrupole_splitting_mm_per_s": 2.72, "Vzz_1e21_V_per_m2": 17.6, "asymmetry": 0.18, "Vzz_axis": "at 63° to its shortest bond (to B)"}, "Ir3": {"isomer_shift_mm_per_s": 0.71, "quadrupole_splitting_mm_per_s": 2.8, "Vzz_1e21_V_per_m2": 18.1, "asymmetry": 0.13, "Vzz_axis": "along b"}}, "mean_isomer_shift_mm_per_s": 0.18}, "ground_state": {"method": "r²SCAN", "program": "dft", "energy_above_hull_meV_per_atom": 2, "magnetic_order": "none"}, "notes_on_the_results": {"notes": ["The parameters are for atoms at rest. Velocities are for the γ ray of 73 keV. The splitting has the sign of eQVzz, for the ground level's tabulated quadrupole moment Q of +751 mb (Stone, IAEA, INDC(NDS)-0833, 2021). A site's number counts its element's sites in the structure's order.", "By Löwdin's projections in the DFT code, Ir1's d orbitals hold 7.79 electrons, and dxy + dx²−y² − (dxz + dyz)/2 − dz² is +0.02, with z along the axis of Vzz; Ir2's d orbitals hold 7.81 electrons, and dxy + dx²−y² − (dxz + dyz)/2 − dz² is −0.12, with z along the axis of Vzz; Ir3's d orbitals hold 7.78 electrons, and dxy + dx²−y² − (dxz + dyz)/2 − dz² is −0.35, with z along the axis of Vzz. These counts move charge from anions to cations, so they compare only between sites with like neighbours, and to about 0.03 electron. A positive imbalance makes Vzz more positive, but uneven p orbitals, which aren't counted, often outweigh it.", "The isomer shift is against Ir metal, from the density at the nucleus by a straight line that is fitted to the measured shifts of 7 sites. So few sites make the known error itself unsure, and five of them are complex ions, which we calculated in salts of our own choice."]}, "run_times": {"this_property": ["r²SCAN single point with electric field gradients (11 atoms, 1,215 k-points): 44 s on 4 vCPUs (Intel Xeon).", "r²SCAN single point with electric field gradients on a coarser k-mesh as a check (11 atoms, 640 k-points): 35 s on 4 vCPUs (Intel Xeon).", "r²SCAN single point (11 atoms, 640 k-points): 26 s on 16 vCPUs (Intel Xeon).", "Together these used 12 vCPU-minutes."]}}